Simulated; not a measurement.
{"formula": "BaAg2S2", "space_group": "P-3m1", "property": "phonon spectrum", "method": {"name": "harmonic phonons by finite displacements in r²SCAN", "program": "The DFT code for the forces and phonopy 4.13 for the interpolation, with our own scripts for the force constants and sums", "known_error": "In our tests of r²SCAN on insulators without moments, the highest optical frequency at Γ, without any longitudinal shift, was typically 1.3% from the measured one (91 crystals) and the entropy at 298 K 1.2% (62), with nine in ten within about 6 and 4%, but one soft polar mode was 30% too low."}, "notes": ["The force constants are from frozen waves at 8 distinct wavevectors, on a superlattice that is at least 14 Å across.", "The LO–TO splitting is from Born charges and ε∞ found by perturbation theory with r²SCAN.", "The sums over the modes are given whether or not the crystal survives to each temperature, and leave out anharmonicity and thermal expansion.", "An instability between the calculated wavevectors could be missed, as could a weak one to a uniform strain.", "The Debye temperature is that of a Debye spectrum with the same mean frequency, and can lie far from the usual one, which rests on the sound waves.", "The dispersion's lines are in the reciprocal axes of the conventional cell, and run from Γ up to the wave that doubles the primitive cell. A point with * is interpolated, which is least sure for the lowest branches, and can make a real mode imaginary. At ζ = 0 the longitudinal modes have their shift for that direction.", "The remaining notes are on the crystal's structure and ground state.", "A real form can lie above another if it is made at high pressure or temperature. DFT can also misrank two forms, as r²SCAN puts rutile above anatase, and hcp Co above bcc.", "r²SCAN puts Cu's and Ag's filled d levels too high, so such a compound's gap is typically 0.6 to 1.1 eV too narrow, and can close."], "caution": "The crystal's structure or ground state is in some doubt; see the notes after the results.", "structure": {"cell": {"a": 4.385, "c": 7.241}, "sites": [["Ag", "2d", "1/3", "2/3", 0.3764], ["Ba", "1a", 0, 0, 0], ["S", "2d", "1/3", "2/3", 0.7441]], "relaxed_in": "r²SCAN", "starting_structure": "a measured one from the Crystallography Open Database"}, "values": {"has_imaginary_modes": false, "highest_frequency_cm-1": 267, "optical_frequencies_at_gamma_cm-1": [52, 52, 60, 60, 68, 112, 157, 157, 167, 182, 182, 256], "frequencies_at_zone_boundary_cm-1": {"A": [23, 23, 40, 40, 68, 69, 76, 76, 100, 161, 161, 178, 178, 225, 267], "L": [41, 51, 56, 56, 58, 73, 75, 83, 122, 182, 190, 205, 216, 238, 249], "M": [42, 53, 54, 55, 61, 75, 81, 83, 120, 187, 201, 206, 214, 237, 246]}, "dispersion_cm-1": {"(ζ, 0, 0)": {"ζ = 0": [0, 0, 0, 52, 52, 60, 64, 68, 112, 157, 167, 182, 182, 233, 256], "ζ = 1/8*": [19, 22, 40, 51, 54, 64, 67, 70, 110, 162, 171, 185, 191, 234, 253], "ζ = 1/4": [35, 38, 52, 55, 55, 67, 72, 92, 104, 173, 182, 192, 209, 235, 248], "ζ = 3/8*": [40, 52, 53, 54, 58, 69, 78, 93, 112, 183, 196, 198, 218, 235, 246], "ζ = 1/2": [42, 53, 54, 55, 61, 75, 81, 83, 120, 187, 201, 206, 214, 237, 246]}, "(ζ, ζ, 0)": {"ζ = 0": [0, 0, 0, 52, 52, 60, 64, 68, 112, 157, 167, 182, 182, 233, 256], "ζ = 1/6*": [38, 42, 54, 55, 56, 67, 75, 98, 101, 178, 187, 197, 215, 232, 246], "ζ = 1/4": [42, 54, 56, 58, 58, 67, 84, 94, 112, 191, 201, 207, 228, 229, 242], "ζ = 1/3*": [42, 55, 55, 59, 67, 67, 75, 107, 107, 202, 203, 203, 235, 235, 236], "ζ = 1/2": [42, 53, 54, 55, 61, 75, 81, 83, 120, 187, 201, 206, 214, 237, 246]}, "(0, 0, ζ)": {"ζ = 0": [0, 0, 0, 52, 52, 60, 60, 68, 112, 157, 157, 182, 182, 242, 256], "ζ = 1/8*": [8, 8, 23, 49, 49, 64, 64, 68, 111, 157, 157, 181, 181, 239, 258], "ζ = 1/4*": [15, 15, 44, 45, 45, 68, 70, 70, 108, 159, 159, 180, 180, 232, 263], "ζ = 3/8*": [21, 21, 41, 41, 61, 68, 74, 74, 103, 160, 160, 178, 178, 227, 266], "ζ = 1/2": [23, 23, 40, 40, 68, 69, 76, 76, 100, 161, 161, 178, 178, 225, 267]}}, "density_of_states": {"bin_width_cm-1": 20, "percent_of_modes": [0, 4, 26, 15, 9, 6, 0, 0, 3, 13, 9, 8, 7, 0]}, "mean_frequency_cm-1": 124, "mean_frequency_by_element_cm-1": {"Ag": 61, "Ba": 93, "S": 202}, "debye_temperature_of_the_mean_frequency_K": 238, "widest_gap_cm-1": 35, "branch_groups": [{"branches": 9, "range_cm-1": [0, 122], "kinetic_energy_percent": {"Ag": 65, "Ba": 31}}, {"branches": 6, "range_cm-1": [157, 267], "kinetic_energy_percent": {"S": 94}}], "zero_point_energy_meV_per_atom": 23.1, "vibrational_free_energy_meV_per_atom": {"50 K": 21, "100 K": 14, "200 K": -14, "298 K": -54, "600 K": -219, "1000 K": -497}, "vibrational_entropy_J_per_K_mol_atoms": {"50 K": 8.6, "100 K": 19.3, "200 K": 33.9, "298 K": 43.3, "600 K": 60.3, "1000 K": 73.0}, "isochoric_heat_capacity_J_per_K_mol_atoms": {"50 K": 12.0, "100 K": 18.7, "200 K": 22.9, "298 K": 24.0, "600 K": 24.7, "1000 K": 24.9}, "isochoric_specific_heat_at_298_K_J_per_g_K": 0.287, "mean_on_site_force_constant_N_per_m": {"Ag": 29, "Ba": 80, "S": 81}, "rms_displacement_along_one_axis_at_298_K_Å": {"Ag": 0.157, "Ba": 0.103, "S": 0.105}, "rms_displacement_along_one_axis_at_0_K_Å": {"Ag": 0.054, "Ba": 0.039, "S": 0.054}, "rms_displacement_by_axis_at_298_K_Å": {"Ag": {"c": 0.142, "perpendicular to c": 0.164}, "Ba": {"c": 0.108, "perpendicular to c": 0.099}, "S": {"c": 0.105, "perpendicular to c": 0.106}}}, "ground_state": {"method": "r²SCAN", "program": "dft", "energy_above_hull_meV_per_atom": 26, "magnetic_order": "none"}, "notes_on_the_results": {"notes": ["The optical frequencies at Γ are without the shift of the longitudinal modes, which takes none above the highest.", "The zone's boundary is listed only where a wave doubles the cell. The softest mode there has 51% of its kinetic energy on Ag, 34% on Ba and 15% on S, and moves the atoms mostly perpendicular to c.", "The remaining notes are on the crystal's structure and ground state.", "The crystal lies 26 meV per atom above another structure of this formula, one from our own calculations in space group R-3."]}, "run_times": {"this_property": ["r²SCAN single point, 7 runs (5 atoms, 288 k-points): 9 to 23 s each on 4 vCPUs (AMD EPYC), summing to 2.4 min.", "r²SCAN single point, 33 runs: from 11 s (10 atoms, 144 k-points) to 34 s (20 atoms, 72 k-points) on 16 vCPUs (AMD EPYC), summing to 12 min.", "r²SCAN DFPT permittivity and Born charges with their ground state (5 atoms, 240 k-points, further k-points of its own for the field's response): 22 s on 16 vCPUs (AMD EPYC).", "phonopy, phonon spectrum and thermal properties from given force constants (5 atoms): 2 s on 4 vCPUs (AMD EPYC).", "phonopy, phonon density of states from given force constants (5 atoms): 2 s on 4 vCPUs (AMD EPYC).", "phonopy, phonon dispersion from given force constants (5 atoms): 2 s on 4 vCPUs (AMD EPYC).", "Together these used 3.5 vCPU-hours."]}}